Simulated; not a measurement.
{"formula": "MnPtSe4", "space_group": "P2/m", "property": "magnetic moments under pressure", "method": {"name": "r²SCAN+rVV10, from cells of slightly less and more volume with the shape and atoms relaxed, at 0 K", "program": "dft", "known_error": "In our tests of r²SCAN on three strongly magnetic metals, the net moment's fall with pressure was within 12% of the measured one in two of them, but three times too small in YFe₂, and in 29 crystals whose d ln m/d ln V was 1 or more, another meta-GGA found no magnetic order in half, and typically differed by a factor of two in the rest."}, "notes": ["Its molecules, chains or layers are only weakly bound to one another, so the modulus, and any slope per GPa, is rough.", "The values leave out spin–orbit coupling.", "The remaining notes are on the crystal's structure and ground state.", "r²SCAN+rVV10 can give a metal moments that are too large, or that the real one lacks, and can choose the wrong order."], "caution": "The crystal's structure or ground state is in some doubt; see the notes after the results.", "values": {"log_moment_slope_with_log_volume": 0.05, "hydrostatic_bulk_modulus_GPa": 15.8}, "structure": {"cell": {"a": 5.647, "b": 3.643, "c": 6.276, "beta": 90.01}, "sites": [["Mn", "1a", 0, 0, 0], ["Pt", "1f", 0, 0.5, 0.5], ["Se", "2m", 0.2408, 0, 0.6683], ["Se", "2n", 0.2417, 0.5, 0.1632]], "relaxed_in": "r²SCAN+rVV10", "starting_structure": "a calculated one from the Alexandria database"}, "ground_state": {"method": "r²SCAN+rVV10", "program": "dft", "energy_above_hull_meV_per_atom": 27, "magnetic_order": "antiferromagnetic"}, "notes_on_the_results": {"notes": ["With 0.5% less and more volume (steps of 0.005 in ln V), and the shape and atoms relaxed, in the same magnetic order, the pressure changes by +0.077 and −0.081 GPa, which is a bulk modulus of 15.8 GPa. Each 1% of volume changes a by 1.13%, b by −0.06% and c by −0.06%, and the angles too.", "The integral of the spin density's size, which is 0.71 μB per atom, changes by −0.02% when squeezed and by +0.02% when stretched, so d ln m/d ln V is 0.05.", "The usual steps of 2%, with a looser tolerance on the forces, were set aside, since their modulus differed from the one that their energies imply. The cause may be numerical, but these results may also hold only for small changes of volume.", "Its elastic constants, which are themselves uncertain, give a hydrostatic bulk modulus that differs by over 5%, so the modulus and any slopes are rough.", "The three cells that give the values were all relaxed in the DFT code. The run times, inputs and messages also cover those of the larger steps.", "The remaining notes are on the crystal's structure and ground state.", "The ground state's bands, in r²SCAN+rVV10, touch or overlap only slightly, and that functional can close a real gap."]}, "run_times": {"this_property": ["r²SCAN+rVV10 relaxation in a fixed cell, 7 runs (12 atoms, 336 k-points, spin-polarised): from 33 s (1 step) to 73 s (4 steps) on 16 vCPUs (AMD EPYC), summing to 6.5 min.", "r²SCAN+rVV10 relaxation in a fixed cell, 5 runs (12 atoms, 336 k-points, spin-polarised): from 44 s to 4.0 min (both of those: 2 steps) on 16 vCPUs (Intel Xeon), summing to 7.7 min.", "Together these used 3.8 vCPU-hours."]}}